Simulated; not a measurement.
{"formula": "LiTlTcCl6", "space_group": "P-31c", "property": "magnetic ground state among collinear orders", "method": {"name": "r²SCAN+rVV10", "program": "dft", "known_error": "On insulators without a U in our tests, it told rightly whether a magnet has a net moment or is an antiferromagnet in 124 of 135, missed measured ordered moments by 0.4 μB on average, and gave an order to 9 of 22 that really have none. Its competing phases and elements may have used any of our builds. Put on one zero, their energies agreed within 0.13 meV per atom in nine of ten, but about one magnetic run in fifty ended in another state."}, "notes": ["The moments are spins alone, and a site's is that within a sphere whose radius is about 0.4 of its atom's shortest bond. That holds only a third to three quarters of a 4d or 5d ion's spin.", "The values with spin–orbit coupling rest on a further run, with no atom moved and the spins started along c. All the others leave it out.", "Without a U, the gap in r²SCAN+rVV10 of a compound with moments on an open d shell can be several times too narrow.", "The nearest spins form triangles, whose three spins can't all be opposed. So a non-collinear order, which this search leaves out, may be lower."], "caution": "Some of these results are doubtful; see the notes after them.", "structure": {"cell": {"a": 6.356, "c": 13.76}, "sites": [["Li", "2c", "1/3", "2/3", 0.25], ["Tl", "2b", 0, 0, 0], ["Tc", "2d", "2/3", "1/3", 0.25], ["Cl", "12i", 0.0194, 0.3761, 0.6505]], "relaxed_in": "r²SCAN+rVV10", "starting_structure": "a calculated one from the Alexandria database"}, "values": {"magnetic_order": "antiferromagnetic", "kind_of_order_is_decided_in_this_method": true, "net_moment_μB_per_formula_unit": 0.0, "site_moments_μB": {"Tc": [2.05, -2.05], "Cl": [0.05, -0.05]}, "with_spin_orbit": {"sizes_of_spin_moments_μB": {"Tc": 2.04}}, "without_it_on_the_same_k_points": {"sizes_of_spin_moments_μB": {"Tc": 2.05}}, "list_of_orders": [{"order": "the ground state's order (spins opposed in 2/3 of the Tc–Tc pairs at 6.36 Å and 1/3 at 7.80 Å)", "energy_meV_per_magnetic_atom": -6.5}, {"order": "spins opposed in 2/3 of the Tc–Tc pairs at 6.36 Å and half at 7.80 Å", "energy_meV_per_magnetic_atom": -5.9}, {"order": "spins opposed in 2/3 of the Tc–Tc pairs at 6.36 Å and 2/3 at 7.80 Å", "energy_meV_per_magnetic_atom": -5.4}, {"order": "spins opposed in none of the Tc–Tc pairs at 6.36 Å and all at 7.80 Å", "energy_meV_per_magnetic_atom": -3.6}, {"order": "parallel spins", "energy_meV_per_magnetic_atom": 0}]}, "ground_state": {"method": "r²SCAN+rVV10", "program": "dft", "energy_above_hull_meV_per_atom": 57}, "notes_on_the_results": {"notes": ["By their coarse meshes of k-points, the list's energies can be several meV off.", "Spins are opposed in 2/3 of the Tc–Tc pairs at 6.36 Å and in 1/3 at 7.80 Å. The spins form (100) layers 1.8 to 3.7 Å apart, two up and two down. With its spins parallel, the net moment is 3.00 μB per formula unit, which counts the spin outside the spheres too.", "This is the lowest state found from seven collinear starts. The list's distances and energies, per Tc, are from rougher runs with fewer k-points, on the structure relaxed from parallel spins. With the two compared states relaxed and with the full k-points, this state lies 6.5 meV per Tc below parallel spins. The list leaves out further states, from −1.8 up."]}}